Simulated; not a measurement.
{"formula": "EuAg4In8", "space_group": "I4/mmm", "property": "Mössbauer parameters", "of": {"nucleus": "151Eu"}, "method": {"name": "r²SCAN", "program": "dft", "known_error": "In our tests its isomer shifts missed 26 measured ones by 1.3 mm/s on average, of a range of 14."}, "notes": ["The parameters are for atoms at rest. Velocities are for the γ ray of 21.54 keV.", "The isomer shift is against EuF₃, from the density at the nucleus by a straight line that is fitted to the measured shifts of 26 sites. It spreads the shifts of Eu(II) about half as widely again as they are measured. For Eu(III) it has held only in oxides and a fluoride. Beside Cl and Br, r²SCAN left that ion partly divalent, and its shift 4 mm/s too low. We haven't compared this nucleus's calculated couplings with measured ones.", "Spin–orbit coupling is left out, which can move the gradients at and beside Eu and In. In our tests it moved some heavy elements' by next to nothing, and Bi's in Bi₂Se₃ by over half.", "In a metal, Eu that is really trivalent or of intermediate valence can come out too nearly divalent, with a shift that is several mm/s too low.", "The remaining notes are on the crystal's structure and ground state.", "r²SCAN puts Eu's filled 4f levels too high, which narrows the gap of a compound of divalent Eu or closes it, and its volume can be 5% too small.", "r²SCAN can choose the wrong magnetic order in a metal."], "caution": "Some of these results are doubtful; see the notes after them.", "values": {"sites": {"Eu": {"isomer_shift_mm_per_s": -11.9, "quadrupole_coupling_mm_per_s": null}}}, "structure": {"cell": {"a": 10.027, "c": 5.876}, "sites": [["Eu", "2a", 0, 0, 0], ["Ag", "8f", 0.25, 0.25, 0.25], ["In", "8i", 0.3459, 0, 0], ["In", "8j", 0.2846, 0.5, 0]], "relaxed_in": "r²SCAN", "starting_structure": "a measured one from the Crystallography Open Database"}, "ground_state": {"method": "r²SCAN", "program": "dft", "energy_above_hull_meV_per_atom": 27, "magnetic_order": "antiferromagnetic"}, "notes_on_the_results": {"notes": ["At Eu the quadrupole coupling comes out as 0.73 mm/s in size. That isn't given as a value, since a coarser mesh of k-points changes it by 0.52 mm/s.", "No hyperfine field is given, since in our tests at Eu and Gd its contact part was 3 to 8 times the whole measured field.", "The remaining notes are on the crystal's structure and ground state.", "Its volume ends 7% larger than in the measured structure from which it began, which is beyond the usual error."]}, "run_times": {"this_property": ["r²SCAN single point with electric field gradients, 2 runs (26 atoms, spin-polarised): 61 s (80 k-points) and 2.2 min (225 k-points) on 16 vCPUs (AMD EPYC)."]}}